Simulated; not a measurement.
{"formula": "CaMgIn4", "space_group": "Immm", "property": "Bader charges", "method": {"name": "r²SCAN, with Bader's analysis of the density", "program": "our DFT code", "known_error": "In our tests on over 100 crystals, our DFT code's and VASP's mean charges of an element differed by 0.01 e in the median, and by about 0.3 e at most, in perchlorates, where our DFT code's match a calculation with all the electrons."}, "notes": ["A Bader charge is not an oxidation state: in a salt it's usually smaller, and in an alloy it also counts how the atoms share the space.", "Our own script averages the atoms' charges, and gives any maximum of the density on a bond between two like atoms of a non-metal or metalloid to those atoms.", "Electrons between the atoms, as in an electride, count as an atom's unless the density has a maximum there."], "structure": {"cell": {"a": 4.707, "b": 7.502, "c": 8.91}, "sites": [["Ca", "2a", 0, 0, 0], ["Mg", "2d", 0.5, 0, 0.5], ["In", "8l", 0, 0.2016, 0.3367]], "relaxed_in": "r²SCAN", "starting_structure": "a calculated one from the Alexandria database"}, "values": {"mean_charges_e": {"Ca": 1.36, "Mg": 1.4, "In": -0.69}, "mean_basin_volumes_Å3": {"Ca": 16.2, "Mg": 9.4, "In": 32.9}}, "ground_state": {"method": "r²SCAN", "program": "our DFT code", "energy_above_hull_meV_per_atom": 43, "magnetic_order": "none"}, "run_times": {"this_property": ["Our DFT code, r²SCAN single point with Bader charges (6 atoms, 576 k-points): 12 s on 4 vCPUs (AMD EPYC)."]}}